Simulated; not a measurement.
{"formula": "MgRh6Ge3P", "space_group": "P-6m2", "property": "Bader charges", "method": {"name": "r²SCAN, with Bader's analysis of the density", "program": "our DFT code", "known_error": "In our tests on over 100 crystals, our DFT code's and VASP's mean charges of an element differed by 0.01 e in the median, and by about 0.3 e at most, in perchlorates, where our DFT code's match a calculation with all the electrons."}, "notes": ["Sites are numbered by element in the order of the structure's list, and are given only where an element's atoms differ by 0.05 e or more.", "A Bader charge is not an oxidation state: in a salt it's usually smaller, and in an alloy it also counts how the atoms share the space.", "Our own script averages the atoms' charges, and gives any maximum of the density on a bond between two like atoms of a non-metal or metalloid to those atoms.", "Electrons between the atoms, as in an electride, count as an atom's unless the density has a maximum there."], "structure": {"cell": {"a": 7.12, "c": 3.681}, "sites": [["Mg", "1a", 0, 0, 0], ["Rh", "3j", 0.5303, 0.4697, 0], ["Rh", "3k", 0.201, 0.799, 0.5], ["Ge", "3k", 0.8073, 0.1927, 0.5], ["P", "1c", "1/3", "2/3", 0]], "relaxed_in": "r²SCAN", "starting_structure": "a calculated one, made by putting other elements into a structure from the Materials Project or the Crystallography Open Database and relaxing it with the learned potential PET-OMat"}, "values": {"mean_charges_e": {"Mg": 1.65, "Rh": -0.38, "Ge": 0.22, "P": -0.04}, "charges_of_unlike_sites_e": {"Rh1": -0.3, "Rh2": -0.46}, "mean_basin_volumes_Å3": {"Mg": 6.5, "Rh": 16.5, "Ge": 14.7, "P": 11.7}}, "ground_state": {"method": "r²SCAN", "program": "our DFT code", "energy_above_hull_meV_per_atom": 26, "magnetic_order": "none"}, "run_times": {"this_property": ["Our DFT code, r²SCAN single point with Bader charges (11 atoms, 686 k-points): 50 s on 4 vCPUs (AMD EPYC)."]}}